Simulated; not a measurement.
{"formula": "Gd2O2Te", "space_group": "I4/mmm", "property": "effective masses", "method": {"name": "r²SCAN without spin–orbit coupling or phonons, as the bare bands' conductivity masses, averaged over each edge's carriers at 300 K", "program": "The DFT code and BoltzTraP2 26.3.1", "known_error": "We have no test on magnets, whose masses depend strongly on the functional."}, "notes": ["A carrier's mass is the harmonic mean over directions.", "The distance to the next band is the least at one k-point, among the states within 0.1 eV of the edge.", "Spin–orbit coupling on its heavy atoms can change the masses markedly.", "The moments are held in their order, which a real crystal may have lost at 300 K. Another order, even of nearly the same energy, can halve or double a heavy mass.", "Values are capped at 50 mₑ. A heavier mass is only rough, and the interpolation's noise can make it far too light.", "The remaining notes are on the crystal's structure and ground state.", "The gap in r²SCAN is typically 20 to 30% too narrow, by our tests.", "r²SCAN can choose the wrong magnetic order, or give one to a crystal that really has none."], "caution": "The crystal's structure or ground state is in some doubt; see the notes after the results.", "values": {"electron_mass_mₑ": 2.5, "electron_masses_by_direction_mₑ": {"in the ab plane": 1.7, "along c": "over 50"}, "electron_density_of_states_mass_mₑ": 4.8, "effective_density_of_conduction_states_at_300_K_per_cm3": 2.6e+20, "distance_to_the_next_conduction_band_of_its_spin_eV": 0.37, "hole_mass_mₑ": 0.5, "hole_masses_by_direction_mₑ": {"in the ab plane": 0.35, "along c": 4.3}, "hole_density_of_states_mass_mₑ": 3.0, "effective_density_of_valence_states_at_300_K_per_cm3": 1.3e+20, "distance_to_the_next_valence_band_of_its_spin_eV": 0.0}, "structure": {"cell": {"a": 3.963, "c": 12.617}, "sites": [["Gd", "4e", 0, 0, 0.3388], ["O", "4d", 0, 0.5, 0.25], ["Te", "2a", 0, 0, 0]], "relaxed_in": "r²SCAN", "starting_structure": "a measured one from the Crystallography Open Database"}, "ground_state": {"method": "r²SCAN", "program": "dft", "energy_above_hull_meV_per_atom": 0, "magnetic_order": "antiferromagnetic"}, "notes_on_the_results": {"notes": ["Electrons: 1.70 mₑ in the ab plane and 52 along c, with a harmonic mean of 2.51. Their density-of-states mass, with all bands and valleys, is 4.81 mₑ. At the edge's own wavevector, the next band of its spin lies 0.37 eV higher. Among the states within 0.1 eV of the edge, that vertical distance is no smaller.", "The magnetic cell is twice as large as the crystal's primitive cell. That folds the bands, so the next band can be the same one, brought from another wavevector.", "The remaining notes are on the crystal's structure and ground state.", "In rougher runs, whose k-points may differ, another magnetic order has nearly the lowest one's energy, and a gap in r²SCAN that is about 0.3 eV narrower."]}, "run_times": {"this_property": ["r²SCAN single point with band energies, 6 runs (10 atoms, 200 k-points, spin-polarised): from 8 s (bands at 58 k-points) to 21 s (bands at 271 k-points) on 16 vCPUs (AMD EPYC), summing to 96 s.", "r²SCAN single point with band energies (10 atoms, 200 k-points, bands at 1 k-point, spin-polarised): 16 s on 4 vCPUs (AMD EPYC).", "BoltzTraP2, band interpolation and Boltzmann transport (10 atoms, 8 bands, 806 irreducible k-points): 24 s on 4 vCPUs (Intel Xeon).", "Together these used 28 vCPU-minutes."]}}